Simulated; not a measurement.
{"formula": "Cu2SiS3", "space_group": "Cc", "property": "spin–orbit splittings at the band edges", "method": {"name": "r²SCAN with spin–orbit coupling", "program": "dft", "known_error": "In our tests on 11 semiconductors with no atom heavier than tellurium, r²SCAN's split-off energies were typically 5% under the measured ones (in Carrier and Wei, arXiv:cond-mat/0403409), while its gaps are usually too narrow, and its spin splittings have had only one test against measurement (Sakano et al., arXiv:1205.3005)."}, "notes": ["The bands, and so the gap, were made self-consistent with spin–orbit coupling, with no atom moved.", "Coordinates of k are in the reciprocal axes of the conventional cell.", "The remaining notes are on the crystal's structure and ground state.", "A crystal with this formula and space group has been made, but this one began from another, predicted structure, and needn't have the same arrangement of atoms.", "r²SCAN puts Cu's and Ag's filled d levels too high, so such a compound's gap is typically 0.6 to 1.1 eV too narrow, and can close."], "caution": "The crystal's structure or ground state is in some doubt; see the notes after the results.", "values": {"r²SCAN_gap_without_the_coupling_eV": 0.98, "r²SCAN_gap_with_the_coupling_eV": 0.98, "valence_top_at": "Γ", "conduction_bottom_at": "near k = (0, 0.56, 0)", "valence_spin_splitting_meV": 0, "valence_spin_splitting_coefficient_α_eV_Å": "under 0.05", "conduction_spin_splitting_meV": 5}, "measured": ["Measured: band gap 2.56 eV (powder)."], "structure": {"cell": {"a": 10.975, "b": 6.319, "c": 7.01, "beta": 120.54}, "sites": [["Cu", "4a", 0, 0.0807, 0], ["Cu", "4a", 0.1671, 0.4139, 0.5263], ["Si", "4a", 0.3163, 0.0831, 0.9914], ["S", "4a", 0.1274, 0.0865, 0.3744], ["S", "4a", 0.2924, 0.4044, 0.9005], ["S", "4a", 0.4456, 0.0746, 0.3682]], "relaxed_in": "r²SCAN", "starting_structure": "a calculated one from the Alexandria database"}, "ground_state": {"method": "r²SCAN", "program": "dft", "energy_above_hull_meV_per_atom": 22, "magnetic_order": "none"}, "notes_on_the_results": {"notes": ["Without the coupling, neither edge is a threefold level that lies clear of the other bands, so no split-off energy is given.", "Spins at the valence edge: the band's two branches lie within 1 meV of each other. Near Γ they have no splitting that is linear in k, or one with a coefficient under 0.05 eV Å.", "Spins at the conduction edge: the band's two branches lie 5.1 meV apart. The edge is a valley away from the k-points at which time reversal makes them meet, so it has no linear coefficient. Of such points the band comes nearest to the edge at Γ, 88 meV higher, near which its branches part by 2αk, with α of 0.06 eV Å roughly along [1 0 3] and next to nothing across it.", "The remaining notes are on the crystal's structure and ground state.", "Another structure of this formula, one from the Materials Project in space group Cc too but with its atoms arranged differently, lies 16 meV per atom below the crystal."]}, "run_times": {"this_property": ["r²SCAN+SOC single point with band energies (12 atoms, 72 k-points, with a search for the band edges over many further k-points): 37 s on 16 vCPUs (AMD EPYC)."]}}